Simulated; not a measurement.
{"material": "amorphous SiO₂/largely crystalline HfO₂ with an oxide layer of Mg, at 10.9×10¹⁴ cations/cm²", "family": "thinner and thicker dipole layers between amorphous silica and largely crystalline hafnia", "design": {"dopant": "Mg", "codopant": null, "share": 50, "cations": 12}, "added_cations_1e14_per_cm2": {"Mg": 10.88}, "method": "Learned potentials made this structure. NEP89 quenched the two films, and PET-MAD relaxed them, and then, with every mass set to 25 u, melted the middle of the stack at 5000 K, held it at 3200 K for 4.5 ps, cooled it to 1400 K in 9 ps and then to 100 K, and relaxed it. r²SCAN at 500 eV (PAW, Γ point, dipole correction) then relaxed it for up to 12 steps, towards 0.12 eV/Å. Atoms tagged 0 stayed where the potentials put them, and those tagged 2 moved as one body. The undoped stacks' and crystalline oxides' values were calculated beforehand in the DFT code, with the same PAW files. A threshold shift is the vacuum step of a blank, which is the same stack with a layer of HfO₂, less this stack's. The blank's layer has as many cations as this one. What HSE06 adds to the blank is taken from a blank with eight. No cell was tested for whether bonds still join the silica to the hafnia.", "check_against_measurements": "At this dose the method failed its check. With La, Al and Y, mean shifts from the blank were 0.37 V off, where predicting no shift gives 0.29, though the three came out in the measured order. From the stack with no layer, which wasn't the check's zero, they were 0.20 V off. The measured values were interpolated or scaled from other doses, and the other elements and quantities are unchecked at this one. Measured with Mg alone, in other stacks: −0.2 V (Ritzenthaler et al., ICICDT 2015) and −0.5 V (Sato et al., VLSI Symposium 2008), both at unknown doses.", "limits": "There is no silicon channel, gate metal or fixed charge, and the layer was put at the interface by hand. The potentials have no explicit long-range electrostatics. PET-MAD's energies favour large dipoles more than r²SCAN's do, so it probably exaggerates differences between layers. The slab's free faces can set its gap. The melt's height is fixed by an assumed volume for each oxide, which the added thickness mostly repeats.", "note": "This is one small glass. Its step scatters from glass to glass by 0.6 to 1.2 V, depending on the layer, so only the mean of many is a prediction. A state's shares are as the DFT code divides it among the atoms, and another division would give other shares.", "zero_of_the_shifts": "The blank only adds HfO₂ to HfO₂, which should shift nothing, yet its vacuum step lies 0.41 ± 0.05 V from that of the stack with no layer, for an unknown cause. So the zero of these shifts is unsure by about that much, and those from the blank were mostly more negative than the measured ones.", "threshold_shift_of_all_cells_V": {"mean": -0.498, "standard_error": 0.091, "cells": 128, "mean_from_the_stack_with_no_layer": -0.088}, "r2SCAN": {"vacuum_step_hafnia_less_silica_eV": -1.032, "slab_gap_eV": 4.269, "highest_filled_state_shares": {"Si": 0.0, "O": 0.95, "Hf": 0.05, "Mg": 0.0}, "lowest_empty_state_shares": {"Si": 0.08, "O": 0.6, "Hf": 0.13, "Mg": 0.19}, "threshold_shift_V": -1.55, "largest_force_left_eV_per_angstrom": 0.094, "dopants": {"Mg": {"effective_coordination_number": 4.06, "oxygen_bond_angstrom": 2.022, "share_of_its_oxygens_on_Si": 0.71, "share_of_its_oxygens_on_Hf": 0.5}}, "Si_O_Si_bridges": 36, "oxygens_on_one_Si": 24, "O_O_bonds": 0}, "structure_from_the_learned_potentials": {"cell_angstrom": [10.5, 10.5, 29.0], "elements": "Si O O O O O Si O O O O O Si Si O Si O O O Si O O O Si O Si Si Si O O Si Si O Si Si Si O O O Si Si O Si O O Si O O O O O Si O Si O O O O Si O Si O Si O O O O O O O O O O O O O O O Hf Hf O O O O O Hf Hf Hf Hf O O O O O O O Hf O Hf Hf O Hf O Hf Hf O O O O O Hf O O O O O O Hf O O O Hf O O Hf Hf O Hf O O Hf O Hf Hf O Hf O O O O O O Hf Hf Mg O Mg O O Mg O Mg Mg Mg Mg O O Mg Mg O O Mg O O Mg O O Mg", "tags": "110111110011111110000100100001110110001000001000001010101010001011100111111222121221212111212211212222212221112112122112121111122212212211122211111111111111111111111111", "positions_angstrom": [[10.1, 2.871, 11.548], [4.538, 4.026, 17.876], [5.498, 1.942, 7.841], [4.413, 5.026, 9.82], [9.254, 1.842, 12.487], [3.81, 7.544, 10.205], [3.19, 6.08, 9.649], [4.389, 2.129, 13.344], [8.62, 5.064, 6.742], [3.021, 6.167, 8.048], [6.005, 7.904, 12.084], [9.118, 4.127, 11.151], [5.139, 8.387, 10.836], [8.125, 0.957, 13.252], [6.638, 3.909, 13.715], [1.157, 8.182, 13.314], [6.747, 5.389, 11.15], [2.45, 4.68, 5.839], [6.457, 4.384, 8.07], [3.416, 8.642, 6.302], [3.221, 0.674, 7.481], [8.412, 5.811, 9.196], [1.993, 8.897, 7.098], [6.089, 3.212, 7.019], [4.387, 10.46, 14.892], [8.752, 9.887, 7.364], [2.376, 6.126, 6.533], [6.188, 8.374, 7.853], [5.011, 3.895, 6.016], [3.738, 1.419, 9.881], [5.306, 3.926, 16.43], [5.879, 2.77, 12.92], [9.232, 0.253, 6.064], [8.317, 5.49, 10.786], [10.478, 4.61, 16.516], [0.744, 7.982, 7.625], [3.233, 3.182, 7.834], [9.786, 8.64, 7.536], [1.071, 7.906, 9.2], [7.53, 5.58, 7.857], [8.826, 3.444, 6.643], [0.48, 1.343, 7.682], [0.002, 1.269, 6.122], [3.533, 9.895, 5.272], [1.938, 5.731, 10.609], [3.462, 3.5, 6.235], [7.404, 2.807, 6.171], [4.726, 8.61, 7.236], [8.807, 0.345, 8.683], [3.287, 2.171, 5.328], [4.442, 5.308, 12.412], [3.953, 1.818, 8.383], [5.492, 3.144, 11.361], [2.821, 0.724, 5.875], [4.89, 2.463, 15.831], [9.991, 2.781, 5.715], [6.645, 1.35, 12.578], [9.069, 2.975, 8.185], [5.258, 4.755, 11.152], [6.768, 6.92, 7.435], [9.789, 1.638, 8.742], [0.836, 6.633, 6.695], [4.004, 1.501, 14.869], [7.237, 9.408, 7.19], [4.193, 9.618, 11.48], [10.387, 1.989, 10.194], [2.366, 1.542, 15.121], [3.229, 7.18, 5.621], [1.272, 0.677, 5.361], [1.528, 5.072, 16.759], [8.079, 1.608, 14.753], [6.051, 8.626, 9.483], [8.997, 5.703, 19.846], [9.322, 7.813, 17.788], [7.383, 3.395, 18.964], [10.041, 5.288, 23.679], [1.984, 5.293, 23.718], [7.552, 3.545, 21.91], [1.752, 10.075, 15.881], [0.836, 0.038, 23.299], [8.637, 8.765, 20.079], [10.078, 3.537, 21.721], [1.985, 8.787, 23.718], [1.983, 8.043, 16.316], [4.785, 5.299, 23.66], [8.954, 2.13, 18.422], [3.416, 8.792, 22.183], [7.867, 5.263, 18.272], [2.936, 6.172, 15.314], [3.544, 8.663, 20.013], [4.787, 1.799, 23.661], [3.834, 5.241, 20.071], [10.078, 7.039, 21.722], [4.826, 7.044, 21.701], [9.362, 1.63, 20.194], [5.387, 1.691, 19.403], [8.669, 5.295, 22.206], [6.705, 7.036, 17.839], [8.668, 1.795, 22.206], [0.836, 7.04, 23.3], [7.554, 7.047, 21.91], [6.076, 0.047, 23.293], [4.785, 8.796, 23.657], [2.36, 8.213, 18.337], [0.837, 3.539, 23.3], [2.298, 0.039, 21.9], [4.825, 3.542, 21.705], [2.989, 10.141, 17.715], [3.868, 6.874, 17.92], [6.38, 5.494, 19.738], [6.078, 3.546, 23.293], [9.695, 3.982, 17.823], [8.046, 0.491, 17.744], [7.225, 5.297, 23.723], [2.717, 1.356, 19.99], [2.3, 3.542, 21.903], [10.041, 8.795, 23.678], [4.269, 0.13, 19.363], [10.213, 7.83, 13.959], [1.987, 1.788, 23.718], [1.356, 6.586, 19.004], [6.078, 7.047, 23.29], [4.788, 5.193, 15.567], [9.38, 5.806, 16.235], [5.136, 7.065, 19.48], [7.674, 9.057, 18.324], [0.308, 1.287, 18.12], [3.417, 1.792, 22.186], [7.228, 1.798, 23.728], [7.55, 0.048, 21.911], [10.124, 7.349, 19.627], [7.225, 8.798, 23.724], [3.416, 5.294, 22.186], [0.768, 0.612, 19.894], [2.297, 7.042, 21.898], [8.668, 8.798, 22.204], [5.801, 9.124, 19.07], [7.481, 7.008, 14.52], [7.567, 8.962, 16.207], [4.824, 0.045, 21.704], [10.045, 1.789, 23.674], [10.076, 0.035, 21.719], [9.133, 7.722, 15.646], [5.424, 3.673, 19.689], [2.735, 5.19, 18.442], [2.115, 6.873, 13.506], [8.532, 0.127, 15.853], [2.493, 4.538, 14.339], [8.287, 9.884, 13.315], [2.35, 8.995, 10.37], [10.323, 9.798, 15.866], [4.085, 9.008, 13.652], [0.324, 6.985, 10.717], [6.083, 7.607, 15.96], [8.146, 3.567, 15.012], [0.842, 9.175, 19.43], [6.936, 4.136, 16.525], [7.946, 8.012, 12.772], [4.637, 1.067, 11.445], [1.067, 8.496, 11.738], [2.029, 9.412, 13.971], [5.75, 5.966, 13.805], [4.533, 7.454, 14.727], [0.91, 3.381, 12.336], [1.291, 3.044, 14.281], [10.2, 3.572, 15.292], [9.011, 6.759, 11.503], [2.37, 5.051, 12.461]]}, "structure_after_r2SCAN": {"cell_angstrom": [10.5, 10.5, 29.0], "elements": "Si O O O O O Si O O O O O Si Si O Si O O O Si O O O Si O Si Si Si O O Si Si O Si Si Si O O O Si Si O Si O O Si O O O O O Si O Si O O O O Si O Si O Si O O O O O O O O O O O O O O O Hf Hf O O O O O Hf Hf Hf Hf O O O O O O O Hf O Hf Hf O Hf O Hf Hf O O O O O Hf O O O O O O Hf O O O Hf O O Hf Hf O Hf O O Hf O Hf Hf O Hf O O O O O O Hf Hf Mg O Mg O O Mg O Mg Mg Mg Mg O O Mg Mg O O Mg O O Mg O O Mg", "tags": "110111110011111110000100100001110110001000001000001010101010001011100111111222121221212111212211212222212221112112122112121111122212212211122211111111111111111111111111", "positions_angstrom": [[10.132, 2.733, 11.572], [4.697, 3.515, 17.829], [5.498, 1.942, 7.841], [4.422, 4.824, 9.814], [9.346, 1.65, 12.507], [3.859, 7.354, 10.205], [3.225, 5.909, 9.636], [4.515, 1.875, 13.27], [8.62, 5.064, 6.742], [3.021, 6.167, 8.048], [5.896, 7.903, 12.119], [9.134, 3.991, 11.187], [5.112, 8.299, 10.781], [8.23, 0.712, 13.252], [6.792, 3.607, 13.677], [1.302, 7.889, 13.345], [6.757, 5.268, 11.147], [2.45, 4.68, 5.839], [6.457, 4.384, 8.07], [3.416, 8.642, 6.302], [3.221, 0.674, 7.481], [8.416, 5.731, 9.208], [1.993, 8.897, 7.098], [6.089, 3.212, 7.019], [4.787, 10.118, 14.626], [8.752, 9.887, 7.364], [2.376, 6.126, 6.533], [6.188, 8.374, 7.853], [5.011, 3.895, 6.016], [3.701, 1.491, 9.888], [5.459, 3.489, 16.38], [6.021, 2.5, 12.848], [9.232, 0.253, 6.064], [8.334, 5.352, 10.791], [10.652, 4.098, 16.4], [0.744, 7.982, 7.625], [3.233, 3.182, 7.834], [9.786, 8.64, 7.536], [1.05, 7.865, 9.201], [7.53, 5.58, 7.857], [8.826, 3.444, 6.643], [0.48, 1.343, 7.682], [0.002, 1.269, 6.122], [3.533, 9.895, 5.272], [1.955, 5.577, 10.572], [3.462, 3.5, 6.235], [7.404, 2.807, 6.171], [4.726, 8.61, 7.236], [8.807, 0.345, 8.683], [3.287, 2.171, 5.328], [4.497, 5.02, 12.413], [3.953, 1.818, 8.383], [5.645, 2.938, 11.302], [2.821, 0.724, 5.875], [5.11, 2.027, 15.753], [9.991, 2.781, 5.715], [6.794, 1.098, 12.507], [9.069, 2.975, 8.185], [5.306, 4.538, 11.127], [6.768, 6.92, 7.435], [9.789, 1.638, 8.742], [0.836, 6.633, 6.695], [4.229, 1.087, 14.764], [7.237, 9.408, 7.19], [4.127, 9.536, 11.257], [10.404, 1.913, 10.19], [2.608, 1.094, 15.08], [3.229, 7.18, 5.621], [1.272, 0.677, 5.361], [1.669, 4.608, 16.729], [8.168, 1.288, 14.775], [6.08, 8.557, 9.483], [9.13, 5.13, 19.86], [9.315, 7.006, 17.738], [7.531, 2.872, 18.875], [10.194, 4.754, 23.606], [2.137, 4.76, 23.646], [7.705, 3.012, 21.838], [1.759, 9.697, 15.955], [0.989, -0.496, 23.226], [8.805, 8.235, 19.999], [10.231, 3.004, 21.649], [2.138, 8.253, 23.646], [2.015, 7.616, 16.294], [4.938, 4.766, 23.587], [9.126, 1.639, 18.313], [3.569, 8.259, 22.111], [7.975, 4.802, 18.266], [3.046, 5.796, 15.315], [3.686, 8.133, 19.944], [4.94, 1.265, 23.589], [3.975, 4.728, 19.996], [10.231, 6.506, 21.65], [4.98, 6.511, 21.629], [9.534, 1.118, 20.081], [5.543, 1.156, 19.374], [8.822, 4.762, 22.134], [6.751, 6.522, 17.82], [8.821, 1.262, 22.133], [0.989, 6.506, 23.228], [7.707, 6.514, 21.838], [6.23, -0.486, 23.221], [4.939, 8.263, 23.585], [2.478, 7.696, 18.281], [0.99, 3.005, 23.228], [2.451, -0.494, 21.828], [4.979, 3.009, 21.633], [3.133, 9.638, 17.67], [3.957, 6.349, 17.82], [6.517, 4.973, 19.72], [6.231, 3.013, 23.22], [9.789, 3.576, 17.711], [8.212, -0.024, 17.708], [7.379, 4.764, 23.65], [2.85, 0.829, 19.927], [2.453, 3.009, 21.831], [10.194, 8.262, 23.605], [4.415, -0.394, 19.308], [10.352, 7.485, 13.937], [2.14, 1.255, 23.645], [1.502, 6.07, 18.984], [6.231, 6.513, 23.218], [4.883, 4.741, 15.537], [9.608, 5.232, 15.808], [5.238, 6.518, 19.406], [7.806, 8.542, 18.281], [0.51, 0.782, 18.007], [3.57, 1.258, 22.114], [7.381, 1.265, 23.656], [7.703, -0.485, 21.839], [10.248, 6.77, 19.569], [7.378, 8.265, 23.651], [3.569, 4.761, 22.113], [0.905, 0.085, 19.806], [2.45, 6.509, 21.826], [8.821, 8.264, 22.132], [5.949, 8.626, 19.006], [7.553, 6.615, 14.427], [7.689, 8.451, 16.194], [4.978, -0.488, 21.632], [10.198, 1.256, 23.602], [10.229, -0.498, 21.646], [9.249, 7.2, 15.558], [5.589, 3.131, 19.623], [2.854, 4.658, 18.387], [2.271, 6.588, 13.501], [8.549, -0.349, 15.733], [2.574, 4.213, 14.292], [8.399, 9.631, 13.332], [2.368, 8.828, 10.38], [10.354, 9.308, 15.91], [4.336, 8.577, 13.604], [0.342, 6.857, 10.704], [6.188, 7.151, 15.962], [8.35, 3.261, 14.99], [0.927, 8.654, 19.308], [7.074, 3.774, 16.483], [7.896, 7.799, 12.765], [4.608, 0.928, 11.382], [1.18, 8.257, 11.784], [2.145, 9.1, 14.058], [5.843, 5.483, 13.856], [4.655, 7.043, 14.752], [0.972, 3.195, 12.324], [1.519, 2.619, 14.209], [10.443, 2.927, 15.295], [9.02, 6.624, 11.505], [2.403, 4.814, 12.436]]}, "run_times": ["melt and quench of 2 cells with the learned potential PET-MAD, 64 runs (168 atoms): 2,048 to 5,435 s each on 4 vCPUs (AMD EPYC, Intel Xeon).", "r²SCAN relaxation, 128 runs (168 atoms): 111 to 1,016 s each on 16 vCPUs (AMD EPYC, Intel Xeon).", "HSE06 single point, 4 runs (168 atoms): 385 to 671 s each on 16 vCPUs (AMD EPYC, Intel Xeon)."]}